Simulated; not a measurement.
{"formula": "Ta2NiPd9", "space_group": "P4/mmm", "property": "electric field gradients and quadrupole couplings", "method": {"name": "r²SCAN", "program": "our DFT code", "known_error": "In our tests on 74 crystals, none a known magnet or with a U, 83 quadrupole couplings lay typically 10% from the measured ones, but small ones can be far off, and in four salts with nearly degenerate d orbitals Fe's Mössbauer splittings were mostly 1.6 to 3 times too large."}, "notes": ["The gradients are for atoms at rest. Vzz is the tensor's principal value of largest size. A coupling is the size of eQVzz/h, for the isotope's tabulated quadrupole moment Q (Stone, IAEA, INDC(NDS)-0833, 2021). A site's number counts its element's sites in the structure's order.", "Spin–orbit coupling is left out, which can move the gradients at and beside Ta. In our tests it moved some heavy elements' by next to nothing, and Bi's in Bi₂Se₃ by over half.", "The gradient at Ni is less sure than the known error says. In our repeats of gradients over 0.3 × 10²¹ V/m² that passed our other checks, our DFT code's and VASP's sizes differed by over a quarter at 17 of 48 sites of Ni and 12 of 44 of Ir, against 4% of all others.", "The gradients are those of the magnetic state, whose order, uneven filling of the orbitals or slight distortion can give a site a gradient or an asymmetry that the structure's symmetry forbids. Where it makes a site's atoms differ, the largest is given. An NQR line leaves out the hyperfine field of that order, which would split it.", "The remaining notes are on the crystal's structure and ground state.", "r²SCAN can give a metal moments that are too large, or that the real one lacks, and can choose the wrong order."], "caution": "Some of these results are doubtful; see the notes after them.", "structure": {"cell": {"a": 3.91, "c": 11.692}, "sites": [["Ta", "2g", 0, 0, 0.3225], ["Ni", "1a", 0, 0, 0], ["Pd", "1c", 0.5, 0.5, 0], ["Pd", "2e", 0, 0.5, 0.5], ["Pd", "2h", 0.5, 0.5, 0.3353], ["Pd", "4i", 0, 0.5, 0.168]], "relaxed_in": "r²SCAN", "starting_structure": "a calculated one from the Alexandria database"}, "values": {"sites": {"Ta": {"Vzz_1e21_V_per_m2": -2.1, "asymmetry": 0.03, "isotope": "181Ta", "quadrupole_coupling_size_MHz": 161, "highest_NQR_line_MHz": 34.5}, "Ni": {"Vzz_1e21_V_per_m2": -8.58, "asymmetry": 0.02, "Vzz_axis": "along c", "isotope": "61Ni", "quadrupole_coupling_size_MHz": 33.6, "highest_NQR_line_MHz": 16.8}, "Pd1": {"Vzz_1e21_V_per_m2": -5.79, "asymmetry": 0.03, "isotope": "105Pd", "quadrupole_coupling_size_MHz": 92.4, "highest_NQR_line_MHz": 27.7}, "Pd2": {"Vzz_1e21_V_per_m2": -7.14, "asymmetry": 0.09, "isotope": "105Pd", "quadrupole_coupling_size_MHz": 114, "highest_NQR_line_MHz": 34.1}, "Pd3": {"Vzz_1e21_V_per_m2": -9.2, "asymmetry": 0.0, "isotope": "105Pd", "quadrupole_coupling_size_MHz": 147, "highest_NQR_line_MHz": 44.0}, "Pd4": {"Vzz_1e21_V_per_m2": -7.54, "asymmetry": 0.21, "isotope": "105Pd", "quadrupole_coupling_size_MHz": 120, "highest_NQR_line_MHz": 35.8}}}, "ground_state": {"method": "r²SCAN", "program": "our DFT code", "energy_above_hull_meV_per_atom": 41, "magnetic_order": "antiferromagnetic"}, "notes_on_the_results": {"notes": ["By Löwdin's projections, Ni's d orbitals hold 8.66 electrons, and dxy + dx²−y² − (dxz + dyz)/2 − dz² is −0.29, with z along the axis of Vzz. These counts move charge from anions to cations, so they compare only between sites with like neighbours, and to about 0.03 electron. A positive imbalance makes Vzz more positive, but uneven p orbitals, which aren't counted, often outweigh it.", "The gradient at Pd1, Pd2, Pd3 and Pd4 is what is left of large parts that cancel. In our repeats of gradients over 0.3 × 10²¹ V/m² that passed our other checks, our DFT code's and VASP's sizes differed by over a quarter at 3 of 36 sites of Pd and 12 of 55 of Pt.", "At Ta, Pd1, Pd2, Pd3 and Pd4, a coarser mesh of k-points may change the gradient by up to a quarter, or by 0.04 × 10²¹ V/m² where it is small."]}, "run_times": {"this_property": ["Our DFT code, r²SCAN single point with electric field gradients, 2 runs (24 atoms, spin-polarised): 1.7 min (270 k-points) and 2.8 min (528 k-points) on 16 vCPUs (Intel Xeon).", "Our DFT code, r²SCAN single point (24 atoms, 270 k-points, spin-polarised): 2.2 min on 16 vCPUs (Intel Xeon).", "Together these used 1.8 vCPU-hours."]}}